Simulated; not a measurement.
{"formula": "CePd2As2", "space_group": "I4/mmm", "property": "magnetic ground state among collinear orders", "method": {"name": "r²SCAN", "program": "dft", "known_error": "On compounds of Ce, Yb and the actinides in our tests, it told rightly whether a magnet has a net moment or is an antiferromagnet in 29 of 41, and gave moments to 30 of 43 that have no magnetic order."}, "notes": ["The moments are spins alone, and a site's is that within a sphere whose radius is about 0.4 of its atom's shortest bond.", "The polarisation is averaged over about 0.1 eV.", "A real form can lie above another if it is made at high pressure or temperature. DFT can also misrank two forms, as r²SCAN puts rutile above anatase, and hcp Co above bcc.", "r²SCAN leaves the 4f electron of trivalent Ce at the Fermi level, which can make an insulator a metal. A partly filled 4f shell has several states in r²SCAN, and a calculation can end in one that is up to 0.1 eV per atom above the lowest.", "r²SCAN can give a metal moments that are too large, or that the real one lacks, and can choose the wrong order.", "The moment on Ce is the spin alone, without the orbital moment, which opposes the spin and is usually larger."], "caution": "Some of these results are doubtful; see the notes after them.", "values": {"magnetic_order": "ferromagnetic", "kind_of_order_is_decided_in_this_method": false, "net_moment_μB_per_formula_unit": 0.9, "magnetisation_T": 0.11, "site_moments_μB": {"Ce": 0.94}, "spin_polarisation_at_fermi_level_percent": 11, "list_of_orders": [{"order": "spins opposed in all of the Ce–Ce pairs at 4.27 Å and half at 6.07 Å", "energy_meV_per_magnetic_atom": -132}, {"order": "spins opposed in none of the Ce–Ce pairs at 4.27 Å and all at 6.07 Å", "energy_meV_per_magnetic_atom": -128}, {"order": "spins opposed in half of the Ce–Ce pairs at 4.27 Å and half at 6.07 Å", "energy_meV_per_magnetic_atom": -45}, {"order": "parallel spins", "energy_meV_per_magnetic_atom": 0}]}, "measured": ["The measured magnetic order is antiferromagnetic, in an A-type pattern, at 2 K, by magnetic susceptibility and magnetisation, on a single crystal (Ajeesh et al., arXiv:1704.08103, 2017).", "A real order can be non-collinear, or repeat over a longer distance than any of the few arrangements that are calculated.", "Measured: saturation moment per atom 0.4 μB (tetragonal ThCr2Si2-type, single crystal, in a saturating field, 2 K, isothermal magnetisation)."], "structure": {"cell": {"a": 4.273, "c": 10.521}, "sites": [["Ce", "2a", 0, 0, 0], ["Pd", "4d", 0, 0.5, 0.25], ["As", "4e", 0, 0, 0.3812]], "relaxed_in": "r²SCAN", "starting_structure": "a calculated one from the Materials Project"}, "ground_state": {"method": "r²SCAN", "program": "dft", "energy_above_hull_meV_per_atom": 28}, "notes_on_the_results": {"notes": ["By their coarse meshes of k-points, the list's energies can be several meV off.", "Another structure of this formula, one built by analogy with a form of CeNi₂As₂, in space group P4/nmm, lies 24 meV per atom below the crystal.", "The magnetic order is undecided, since the lowest states are too close to rank with confidence. One of them has opposed spins and no net moment, and the values are for another.", "This is the lowest state found from five collinear starts. The list's distances and energies, per Ce, are from rougher runs with fewer k-points, on the structure relaxed from parallel spins. With the two compared states relaxed and with the full k-points, the best other state lies 0.8 meV per Ce higher. The list leaves out the state without moments, which lies at +188.", "The rougher runs and the final ones disagree by far more than their k-points explain, so they probably reached different fillings of the orbitals. So the differences from parallel spins in the list aren't couplings of the spins, and the order is in doubt."]}}